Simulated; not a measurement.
{"formula": "Ca11Si4O18S", "space_group": "I4/mmm", "property": "surface energy and band edges", "of": {"face": "(1 1 1)", "termination": "O (out of 3 O), with half a plane of O at 0.62 Å, 2 O at 1.00 Å, 2 O (out of 3 O) at 1.19 Å and Si at 1.59 Å beneath it as cut"}, "method": {"name": "r²SCAN on a slab", "program": "dft"}, "notes": ["The cut isn't flat, but goes round some atoms.", "The cut breaks 17.7 Ca–O (2.21 to 2.65 Å) and 2.4 Ca–S (3.14 Å) bonds per nm², for the two new faces together.", "The slab is bare and stoichiometric. A learned potential (PET-OMat) chose its cut and starting positions, from which r²SCAN relaxed it, with its middle held.", "The remaining notes are on the crystal's structure and ground state.", "A measured crystal that otherwise matches it is reported with a distortion to a lower symmetry, which the calculated one lacks.", "The gap in r²SCAN is typically 20 to 30% too narrow, by our tests."], "caution": "Some of these results are doubtful; see the notes after them.", "structure": {"cell": {"a": 10.425, "c": 8.829}, "sites": [["Ca", "2a", 0, 0, 0], ["Ca", "4c", 0, 0.5, 0], ["Ca", "16n", 0, 0.2492, 0.3011], ["Si", "8h", 0.2107, 0.2107, 0], ["O", "4d", 0, 0.5, 0.25], ["O", "16l", 0.1813, 0.3642, 0], ["O", "16m", 0.1446, 0.1446, 0.149], ["S", "2b", 0, 0, 0.5]], "relaxed_in": "r²SCAN", "starting_structure": "a measured one from the Crystallography Open Database", "slab": {"atoms": 204, "thickness_A": 17.0, "surface_cell": {"a": 13.66, "b": 13.66, "gamma": 65.3}}}, "values": {"surface_energy_J_per_m2": null, "ionisation_energy_eV": null, "electron_affinity_eV": null}, "ground_state": {"method": "r²SCAN", "program": "dft", "energy_above_hull_meV_per_atom": 21, "magnetic_order": "none"}, "notes_on_the_results": {"notes": ["More than 3.5 Å below the face, neighbouring atoms move 0.5 Å against each other as the slab relaxes, so it may no longer be a piece of this crystal. So its figures are unreliable, and none is given as a value.", "The remaining notes are on the crystal's structure and ground state.", "The crystal's relaxation began in space group I-4m2 with 34 atoms in the primitive cell, and ended within 0.03 Å of the higher symmetry of space group I4/mmm."], "on_the_method": {"known_error": "None applies, since it gives no value."}}, "run_times": {"this_property": ["The learned potential PET-OMat, first guess at the structure, which DFT may not use (34 atoms): 11 s on 4 vCPUs (Intel Xeon).", "The learned potential PET-OMat, screening and relaxations of candidate slabs, 5 runs: from 11 s (at most 128 atoms) to 19 min (at most 200 atoms, 6 faces) on 16 vCPUs (AMD EPYC), summing to 41 min.", "r²SCAN single point, 12 runs: from 14 s (68 atoms, 4 k-points, cell with vacuum) to 2.3 min (204 atoms, 4 k-points, cell with vacuum) on 16 vCPUs (AMD EPYC), summing to 11 min.", "r²SCAN single point, 2 runs (34 atoms, 36 k-points): 21 to 22 s each on 4 vCPUs (AMD EPYC).", "r²SCAN relaxation in a fixed cell, 8 runs (4 k-points, cell with vacuum): from 29 s (68 atoms, 6 steps) to 3.5 min (204 atoms, 8 steps) on 16 vCPUs, summing to 15 min.", "r²SCAN single point with band energies, 4 runs (cell with vacuum): from 2.1 min (102 atoms, 9 k-points, bands at 13 k-points) to 6.5 min (204 atoms, 4 k-points, bands at 14 k-points) on 16 vCPUs (AMD EPYC), summing to 16 min.", "r²SCAN single point with band energies (34 atoms, 3×3×3 k-mesh, bands at 1 k-point): 12 s on 4 vCPUs (AMD EPYC).", "HSE06 single point with band energies (34 atoms, 3×3×3 k-mesh, bands at 1 k-point): 42 s on 16 vCPUs (AMD EPYC).", "HSE06 single point (68 atoms, 4 k-points, cell with vacuum): 81 s on 16 vCPUs (AMD EPYC).", "Together these used 23 vCPU-hours.", "These runs were for 4 cuts of its faces together."]}}